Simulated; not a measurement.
{"formula": "CuPdAsO6", "space_group": "P-31c", "property": "plasma frequency and Fermi velocity", "method": {"name": "r²SCAN", "program": "The DFT code and BoltzTraP2 26.3.1", "known_error": "In our tests on 28 metals, its plasma frequencies missed the measured ones by 13% in the median and were mostly too high, most of all in the magnets Fe and FeSn, at 1.7 and 2.6 times the measured."}, "notes": ["BoltzTraP2 interpolated the bands from 884 irreducible k-points. The sums over the Fermi surface are at 300 K, without spin–orbit coupling. The plasma frequency is Drude's, unscreened. All electrons are taken to have one mean free path λ, which isn't calculated. Correlations that make electrons heavier are left out.", "These are the figures of the magnetic order that is given, and can change much with that order.", "The remaining notes are on the crystal's structure and ground state.", "r²SCAN binds monovalent Cu in oxides too weakly against divalent Cu and the metal, by about 0.1 eV for each Cu atom in our test against measurement. So it makes Cu₂O unstable against CuO and Cu, though the real one is stable.", "Without a U, r²SCAN can turn an insulating oxide or halide with moments into a metal.", "r²SCAN can give a metal moments that are too large, or that the real one lacks, and can choose the wrong order."], "values": {"plasma_frequency_eV": 1.33, "rms_fermi_velocity_1e5_m_per_s": 1.51, "resistivity_times_mean_free_path_1e-16_ohm_m2": 45.1, "lowest_plasma_frequency_eV": 1.09, "highest_plasma_frequency_eV": 1.71, "resistivity_times_mean_free_path_along_best_axis_1e-16_ohm_m2": 26.9, "resistivity_times_mean_free_path_along_worst_axis_1e-16_ohm_m2": 68.2, "spin_polarisation_of_current_percent": -100}, "structure": {"cell": {"a": 4.915, "c": 8.558}, "sites": [["Cu", "2b", 0, 0, 0], ["Pd", "2c", "1/3", "2/3", 0.25], ["As", "2d", "2/3", "1/3", 0.25], ["O", "12i", 0.0207, 0.3612, 0.6293]], "relaxed_in": "r²SCAN", "starting_structure": "a calculated one from the Alexandria database"}, "ground_state": {"method": "r²SCAN", "program": "dft", "energy_above_hull_meV_per_atom": 81, "magnetic_order": "ferromagnetic"}, "notes_on_the_results": {"notes": ["The plasma frequency is 1.09 eV in the ab plane and 1.71 along c, with a root mean square of 1.33.", "The resistivity times λ is 68.2 × 10⁻¹⁶ Ω m² in the ab plane and 26.9 along c, with a harmonic mean of 45.1.", "The mean plasma frequency is 0.02 eV for the majority spin and 1.33 eV for the minority spin, which add in squares. In these sums the two spins have 0.00 and 0.30 states per eV and atom. With one relaxation time, the current's spin polarisation is 100%, in favour of the minority spin."]}, "run_times": {"this_property": ["r²SCAN single point with band energies, 8 runs (18 atoms, 600 k-points, spin-polarised): from 25 s (bands at 72 k-points) to 44 s (bands at 320 k-points) on 16 vCPUs (AMD EPYC), summing to 4.8 min.", "BoltzTraP2, band interpolation and Boltzmann transport, 4 runs (18 atoms, 12 bands): from 6 s (72 irreducible k-points) to 11 s (884 irreducible k-points) on 4 vCPUs (AMD EPYC), summing to 31 s.", "Together these used 79 vCPU-minutes."]}}